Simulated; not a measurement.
{"formula": "Ca2Pt4Zn5", "space_group": "Fmmm", "property": "Bader charges", "method": {"name": "r²SCAN, with Bader's analysis of the density", "program": "our DFT code", "known_error": "In our tests on over 100 crystals, our DFT code's and VASP's mean charges of an element differed by 0.01 e in the median, and by about 0.3 e at most, in perchlorates, where our DFT code's match a calculation with all the electrons."}, "notes": ["Sites are numbered by element in the order of the structure's list, and are given only where an element's atoms differ by 0.05 e or more.", "A Bader charge is not an oxidation state: in a salt it's usually smaller, and in an alloy it also counts how the atoms share the space.", "Our own script averages the atoms' charges, and gives any maximum of the density on a bond between two like atoms of a non-metal or metalloid to those atoms.", "Electrons between the atoms, as in an electride, count as an atom's unless the density has a maximum there.", "The values leave out spin–orbit coupling."], "values": {"mean_charges_e": {"Ca": 1.46, "Pt": -1.1, "Zn": 0.3}, "charges_of_unlike_sites_e": {"Zn1": 0.35, "Zn2": 0.34, "Zn3": 0.22}, "mean_basin_volumes_Å3": {"Ca": 14.0, "Pt": 24.7, "Zn": 15.0}}, "structure": {"cell": {"a": 5.377, "b": 9.462, "c": 15.873}, "sites": [["Ca", "8i", 0, 0, 0.3503], ["Pt", "16m", 0, 0.1554, 0.1272], ["Zn", "4a", 0, 0, 0], ["Zn", "8e", 0.25, 0.25, 0], ["Zn", "8f", 0.25, 0.25, 0.25]], "relaxed_in": "r²SCAN", "starting_structure": "a calculated one from the Alexandria database"}, "ground_state": {"method": "r²SCAN", "program": "our DFT code", "energy_above_hull_meV_per_atom": 74, "magnetic_order": "none"}, "run_times": {"this_property": ["Our DFT code, r²SCAN single point with Bader charges (11 atoms, 480 k-points): 50 s on 4 vCPUs (Intel Xeon)."]}}